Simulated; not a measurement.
{"formula": "Pu2F5", "space_group": "Ibam", "property": "electric field gradients and quadrupole couplings", "method": {"name": "r²SCAN+U (U = 1 eV on Pu)", "program": "dft", "known_error": "In our tests on 74 crystals, none a known magnet or with a U, 83 quadrupole couplings lay typically 10% from the measured ones, but small ones can be far off, and in four salts with nearly degenerate d orbitals Fe's Mössbauer splittings were mostly 1.6 to 3 times too large."}, "notes": ["The gradients are for atoms at rest. Vzz is the tensor's principal value of largest size. A site's number counts its element's sites in the structure's order.", "Spin–orbit coupling is left out, which can move the gradients at and beside Pu. In our tests it moved some heavy elements' by next to nothing, and Bi's in Bi₂Se₃ by over half.", "The gradients are those of the magnetic state, whose order, uneven filling of the orbitals or slight distortion can give a site a gradient or an asymmetry that the structure's symmetry forbids. Where it makes a site's atoms differ, the largest is given.", "The remaining notes are on the crystal's structure and ground state.", "The ground state's moments on plutonium are the spins alone, without the orbital moments that spin–orbit coupling brings. The real moments on plutonium, and their order, may be quite different, and in many such metals they vanish.", "r²SCAN+U can choose the wrong magnetic order, or give one to a crystal that really has none."], "caution": "The crystal's structure or ground state is in some doubt; see the notes after the results.", "structure": {"cell": {"a": 6.077, "b": 12.036, "c": 5.258}, "sites": [["Pu", "8j", 0.2431, 0.3778, 0], ["F", "4a", 0, 0, 0.25], ["F", "8g", 0, 0.2405, 0.25], ["F", "8j", 0.1516, 0.5792, 0]], "relaxed_in": "r²SCAN+U (U = 1 eV on Pu)", "starting_structure": "a calculated one from the Alexandria database"}, "values": {"sites": {"Pu": {"Vzz_1e21_V_per_m2": null}, "F1": {"Vzz_1e21_V_per_m2": -2.24, "asymmetry": 0.3, "Vzz_axis": "along c (towards a neighbouring F)"}, "F2": {"Vzz_1e21_V_per_m2": -2.87, "asymmetry": 0.41, "Vzz_axis": "along c (towards a neighbouring F)"}, "F3": {"Vzz_1e21_V_per_m2": 2.32, "asymmetry": 0.72, "Vzz_axis": "along c"}}}, "ground_state": {"method": "r²SCAN+U", "program": "dft", "energy_above_hull_meV_per_atom": 16, "magnetic_order": "antiferromagnetic", "kind_of_order_is_decided_in_this_method": false}, "notes_on_the_results": {"notes": ["In 10²¹ V/m², Vzz comes out as −21.2 (asymmetry 0.09) at Pu. That isn't given as a value, since the f shell may be partly filled, and this calculation can't be relied on for which of its orbitals are filled.", "By Löwdin's projections, F1's p orbital along the axis of Vzz holds 1.87 electrons, and the two across it 1.84 each on average; F2's p orbital along the axis of Vzz holds 1.87 electrons, and the two across it 1.84 each on average; F3's p orbital along the axis of Vzz holds 1.84 electrons, and the two across it 1.86 each on average. These counts move charge from anions to cations, so they compare only between sites with like neighbours, and to about 0.03 electron. In our tests an imbalance of under 0.2 electron followed the gradient poorly.", "The remaining notes are on the crystal's structure and ground state.", "The lowest calculated mixture of competing phases rests on the fitted energy of Pu, with which that metal's compounds can be off by 1 eV for each of its atoms. Alloys and other metal-rich compounds of Pu are left out in r²SCAN+U, and one of them might lower the mixture.", "The magnetic order is undecided, since the lowest states are too close to rank with confidence.", "The electrons with a U may settle in several states, and this is the lowest that a search found in this cell.", "The crystal comes out as a metal with its U, which suits insulators: a U favours moments, and an order of charges or orbitals that would open a gap can be missed."]}, "run_times": {"this_property": ["r²SCAN+U single point with electric field gradients, 2 runs (14 atoms, spin-polarised): 2.5 min (480 k-points) and 3.9 min (1,024 k-points) on 16 vCPUs (Intel Xeon).", "r²SCAN+U single point (14 atoms, 480 k-points, spin-polarised): 2.6 min on 16 vCPUs (Intel Xeon).", "Together these used 2.4 vCPU-hours."]}}